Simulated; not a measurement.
{"formula": "Sr4Sn4O11", "space_group": "Pm", "property": "quasiparticle band gap", "method": {"name": "G₀W₀ from r²SCAN, without phonons or spin–orbit coupling, but for the values that name the coupling", "program": "dft", "known_error": "In our tests on 25 oxides such as SnO₂, CaO and LaAlO₃, G₀W₀ from r²SCAN missed 12 measured band gaps by 0.4 eV on average, either way, and lay 0.3 above 13 edges of absorption."}, "notes": ["For the gap with spin–orbit coupling, each band edge is moved as the coupling moves it in r²SCAN.", "The DFT code gives the quasiparticle levels, and our own scripts extrapolate them in plane waves and k-points and interpolate them onto a denser mesh of k-points.", "Coordinates of k are in the reciprocal axes of the conventional cell."], "values": {"band_gap_eV": 1.02, "gap_type": "indirect", "valence_top_at": "zone-boundary point k = (0.5, 0.5, −0.5)", "conduction_bottom_at": "zone-boundary point k = (0, 0.5, 0)", "least_direct_gap_eV": 1.67, "least_direct_gap_at": "zone-boundary point k = (0, 0.5, 0)", "numerical_error_eV": 0.13, "quasiparticle_weight_at_valence_top": 0.77, "quasiparticle_weight_at_conduction_bottom": 0.79, "gap_between_the_same_states_in_r²SCAN_eV": 0.3, "gap_between_the_same_states_with_bare_exchange_eV": 4.8, "band_gap_with_spin_orbit_eV": 1.02, "least_direct_gap_with_spin_orbit_eV": 1.67}, "structure": {"cell": {"a": 5.796, "b": 7.876, "c": 5.824, "beta": 90.27}, "sites": [["Sr", "1a", 0, 0, 0], ["Sr", "1a", 0.4947, 0, 0.5038], ["Sr", "1b", 0.5007, 0.5, 0.5618], ["Sr", "1b", 0.9846, 0.5, 0.0569], ["Sn", "2c", 0.4938, 0.2506, 0.0311], ["Sn", "2c", 0.997, 0.26, 0.5311], ["O", "1a", 0.5684, 0, 0.0539], ["O", "1a", 0.9301, 0, 0.5417], ["O", "1b", 0.4169, 0.5, 0.0055], ["O", "2c", 0.2144, 0.2208, 0.2479], ["O", "2c", 0.2789, 0.213, 0.7504], ["O", "2c", 0.7117, 0.2925, 0.3091], ["O", "2c", 0.772, 0.2866, 0.8119]], "relaxed_in": "r²SCAN", "starting_structure": "a calculated one from the Open Quantum Materials Database"}, "ground_state": {"method": "r²SCAN", "program": "dft", "energy_above_hull_meV_per_atom": 84, "band_gap_eV": 0.3, "band_gap_with_spin_orbit_eV": 0.3, "magnetic_order": "none"}, "notes_on_the_results": {"notes": ["On 27 k-points, with the screening and the empty bands cut off at 100 eV, G₀W₀'s gap is an unconverged 1.16 eV. Extrapolating the mesh, from 8 and 27 points, changes that by −0.02 eV. Extrapolating the basis, by runs with harder PAW files and cutoffs of up to 260 eV on a coarser mesh, and by a remainder that is fitted to higher cutoffs in small cells, changes it by −0.12 eV. An edge lies between the mesh's points, where the correction is interpolated. The numerical error is about ±0.13 eV, mostly from carrying the basis's effect from the coarser mesh to the edge states.", "Spin–orbit coupling changes r²SCAN's gap by under 0.02 eV."]}, "run_times": {"this_property": ["G₀W₀@r²SCAN quasiparticle energies with their ground state, 4 runs (19 atoms): from 8 s (2 k-points, 685 bands, 100 eV screening cutoff) to 33 s (2 k-points, 1,377 bands, 165 eV screening cutoff) on 4 vCPUs (AMD EPYC), summing to 86 s.", "G₀W₀@r²SCAN quasiparticle energies with their ground state, 2 runs (19 atoms): 20 s (3×3×3 k-mesh, 685 bands, 100 eV screening cutoff) and 33 s (2 k-points, 2,628 bands, 260 eV screening cutoff) on 16 vCPUs.", "r²SCAN single point with band energies (19 atoms, 96 k-points, bands at 11 k-points): 12 s on 16 vCPUs (AMD EPYC).", "r²SCAN+SOC single point with band energies (19 atoms, 60 k-points, with a search for the band edges over many further k-points): 52 s on 16 vCPUs (Intel Xeon).", "Together these used 37 vCPU-minutes."]}}